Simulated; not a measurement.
{"guest": "B", "face": "Al₃Ti(110)", "about": "B in place of Al, from the face inwards. That bears on whether it gathers at the face of a growing film of Al3Ti, or is buried in it. The face was cut from the crystal with a = 3.83, c = 8.61 Å, with Al outermost.", "method": "Plane-wave PAW DFT in VASP 6.6.1, with its usual datasets at 450 eV. rev-vdW-DF2 made the structures, from the proposals of the learned potential PET-MAD. RPBE, BEEF-vdW and r²SCAN+rVV10 are single points on those, with all lengths scaled to each one's own lattice. The face is an ideal one, in a small cell with no other defect, and energies are electronic unless they say otherwise. The slab is Al42Ti12, 10.8 Å thick with its lowest 18 atoms held, in a cell of 0.70 nm² by 24.3 Å. Its k-mesh is 3×3 for structures and 4×4 shifted for energies, which are extrapolated from a Gaussian smearing of 0.2 eV, and have a dipole correction. The slab's runs have no spin, and each state was tested for a magnet from one start in rev-vdW-DF2. Against rev-vdW-DF2's, lengths are +1.0% in RPBE, +0.1% in BEEF-vdW, -0.4% in r²SCAN+rVV10. The guest is counted from BH3 less 3/2 H2, in the gas, and the atom that it replaces from solid Al, which needn't be in equilibrium with this compound.", "search": "One Al atom was replaced in each of 4 of its planes, which belong to 2 unlike sublattices. Energies are compared within each. At each site, PET-MAD relaxed 32 starts up to 1.5 Å off the site, and DFT the lowest one or two that stayed within 2.4 Å of it and left the other atoms on theirs. Any structure in which whole planes of the film had slid was set aside, even if lower, since these values are for the unfaulted film. The guest may be lower between the atoms, on top of the face, or where a neighbour has filled the site, none of which is sought here, and nor is any barrier.", "known_errors": ["Our check against measurements, mostly quoted ones, had only lone atoms in pure metals, with no halogen and only two on a lattice site. It added the interstitials' zero-point energies. For the deepest H's energy against the enthalpy of solution in the bulk, in 14 cases (H), rev-vdW-DF2 was off by a mean 0.11 eV (24% of their mean size), and by 21% in the changes between them, which met our mark. The first figure is 42% in RPBE, 52% in BEEF-vdW and 23% in r²SCAN+rVV10. For the face's state against the deepest, beside the enthalpy of segregation, in 15 cases (C, S, Si and H), rev-vdW-DF2 was off by a mean 0.29 eV (23% of their mean size), and by 56% in the changes between them, which missed our mark. The first figure is 25% in RPBE, 25% in BEEF-vdW and 30% in r²SCAN+rVV10. Those on a lattice site were off by 0.70 eV (50%) and 0.75 eV (79%), against measurements that we had marked beforehand as weak.", "In random samples, the differences between a case's states and tops moved by a mean 0.01 eV (1% of their mean size) and at most 0.10 eV, in 174 cases, with two more k-points each way in rev-vdW-DF2. Lone atoms' formation energies then moved by a mean 0.01 eV (1% of their mean size) and at most 0.14 eV, in 171 cases. The Bader charges' grid wasn't tested.", "Our DFT code, a second code with its own datasets, differed on the energies between states and tops by a mean 0.02 eV (1% of their mean size) and at most 0.14 eV, in 122 cases, and in r²SCAN+rVV10 by a mean 0.02 eV (1% of their mean size) and at most 0.15 eV, in 122 cases. It didn't repeat the formation energies.", "On lattice sites, a larger slab moved those differences in rev-vdW-DF2 by a mean 0.11 eV (13% of their mean size) and at most 0.53 eV, in 18 cases, and the formation energies by a mean 0.09 eV (5% of their mean size) and at most 0.59 eV, in 20 cases.", "Between the atoms, a larger slab moved those differences in rev-vdW-DF2 by a mean 0.08 eV (4% of their mean size) and at most 0.37 eV, in 9 cases, and the formation energies by a mean 0.05 eV (4% of their mean size) and at most 0.20 eV, in 9 cases.", "With three times the starts, on the same potential, 1 of 119 states and 1 of 15 tops were new or over 0.05 eV lower."], "sites": [{"site_under_the_outermost_atoms_Å": 0.0, "sublattice": "A", "the_guest_lies": "in the site", "formation_energy_eV": {"rev-vdW-DF2": 0.33, "RPBE": 0.59, "BEEF-vdW": 0.52, "r²SCAN+rVV10": 0.43, "range": "0.26 eV, 56% of their mean size", "signs": "agree"}, "energy_over_that_at_5.4_Å_eV": {"rev-vdW-DF2": -0.54, "RPBE": -0.63, "BEEF-vdW": -0.62, "r²SCAN+rVV10": -0.68, "range": "0.14 eV, 23% of their mean size", "signs": "agree"}, "in_rev-vdW-DF2": {"move_off_the_site_Å": 0.67, "height_over_the_clean_face's_outermost_atoms_Å": -0.57, "nearest_neighbours_Å": {"Al": [2.17, 2.33, 2.45, 2.5], "Ti": [2.31]}, "bader_charge_e": -1.96, "largest_move_of_a_film_atom_Å": 0.22, "it_and_its_neighbours_Å": "B 0.00 0.00 -0.57; Al -0.24 -0.29 -2.71; Ti -0.04 2.20 -1.27; Al 2.06 0.96 -0.02; Al 1.90 -1.47 -1.05; Al -2.30 0.88 -0.98"}}, {"site_under_the_outermost_atoms_Å": 1.1, "sublattice": "B", "the_guest_lies": "beside or over the vacancy, rather than in it", "formation_energy_eV": {"rev-vdW-DF2": 0.94, "RPBE": 1.26, "BEEF-vdW": 1.17, "r²SCAN+rVV10": 1.13, "range": "0.32 eV, 28% of their mean size", "signs": "agree"}, "energy_over_that_at_4.0_Å_eV": {"rev-vdW-DF2": 0.6, "RPBE": 0.62, "BEEF-vdW": 0.56, "r²SCAN+rVV10": 0.62, "range": "0.06 eV, 10% of their mean size", "signs": "agree"}, "in_rev-vdW-DF2": {"move_off_the_site_Å": 0.89, "height_over_the_clean_face's_outermost_atoms_Å": -1.49, "nearest_neighbours_Å": {"Al": [2.3, 2.3, 2.37, 2.37], "Ti": [2.49, 2.71, 2.71]}, "bader_charge_e": -2.21, "largest_move_of_a_film_atom_Å": 0.17, "it_and_its_neighbours_Å": "B 0.00 0.00 -1.49; Al 1.87 -0.59 -2.69; Al -0.56 -1.88 -2.69; Al -0.54 -1.78 -0.03; Al 1.77 -0.56 -0.03; Ti -0.36 0.68 -3.86; Ti -2.65 -0.52 -1.30; Ti 1.93 1.90 -1.30"}}, {"site_under_the_outermost_atoms_Å": 4.0, "sublattice": "B", "the_guest_lies": "in the site", "formation_energy_eV": {"rev-vdW-DF2": 0.34, "RPBE": 0.65, "BEEF-vdW": 0.6, "r²SCAN+rVV10": 0.51, "range": "0.31 eV, 59% of their mean size", "signs": "agree"}, "in_rev-vdW-DF2": {"move_off_the_site_Å": 0.03, "height_over_the_clean_face's_outermost_atoms_Å": -3.99, "nearest_neighbours_Å": {"Ti": [2.41, 2.42, 2.46, 2.46], "Al": [2.86, 2.86, 2.87, 2.88, 2.92, 2.92, 2.93, 2.93]}, "bader_charge_e": -1.23, "largest_move_of_a_film_atom_Å": 0.33, "it_and_its_neighbours_Å": "B 0.00 0.00 -3.99; Ti 0.00 -0.01 -1.58; Ti 0.00 -0.01 -6.42; Ti -2.17 -1.16 -4.05; Ti 2.17 1.14 -4.05; Al -2.21 1.30 -2.72; Al 0.16 2.56 -2.72; Al -0.16 -2.57 -2.72; Al 2.22 -1.32 -2.72; Al -2.22 1.30 -5.37; Al 0.17 2.57 -5.37; Al -0.16 -2.58 -5.37; Al 2.23 -1.32 -5.37"}}, {"site_under_the_outermost_atoms_Å": 5.4, "sublattice": "A", "the_guest_lies": "in the site", "formation_energy_eV": {"rev-vdW-DF2": 0.88, "RPBE": 1.22, "BEEF-vdW": 1.14, "r²SCAN+rVV10": 1.11, "range": "0.34 eV, 31% of their mean size", "signs": "agree"}, "in_rev-vdW-DF2": {"move_off_the_site_Å": 0.16, "height_over_the_clean_face's_outermost_atoms_Å": -5.47, "nearest_neighbours_Å": {"Al": [2.53, 2.54, 2.54, 2.62, 2.73, 2.88, 2.92, 3.06], "Ti": [2.67, 2.77, 2.85, 2.97]}, "bader_charge_e": -1.47, "largest_move_of_a_film_atom_Å": 0.28, "it_and_its_neighbours_Å": "B 0.00 0.00 -5.47; Al -0.05 0.11 -2.94; Al -2.29 -1.07 -5.37; Al 2.19 1.29 -5.37; Al -0.05 0.11 -8.08; Ti 2.10 -1.14 -6.65; Al -0.26 -2.40 -6.75; Ti -0.22 -2.40 -4.10; Ti -2.21 1.36 -6.66; Al 2.18 -1.18 -4.00; Al 0.15 2.62 -6.75; Ti 0.13 2.63 -4.09; Al -2.29 1.42 -4.01"}}], "run_times": ["rev-vdW-DF2 single points on a crystal at several volumes in VASP, 2 runs (1 to 4 atoms): 364 to 546 s each on 16 vCPUs (AMD EPYC).", "RPBE single points on a crystal at several volumes in VASP, 2 runs (1 to 4 atoms): 19 to 60 s each on 16 vCPUs (AMD EPYC).", "BEEF-vdW single points on a crystal at several volumes in VASP, 2 runs (1 to 4 atoms): 347 to 553 s each on 16 vCPUs (AMD EPYC).", "r²SCAN+rVV10 single points on a crystal at several volumes in VASP, 2 runs (1 to 4 atoms): 100 to 242 s each on 16 vCPUs (AMD EPYC).", "a search with the learned potential PET-MAD, 5 runs (54 atoms): 29 to 60 s each on 16 vCPUs (AMD EPYC, Intel Xeon).", "rev-vdW-DF2 relaxation of a slab in VASP, with the learned potential PET-MAD choosing the steps, 10 runs (54 atoms): 475 to 5,318 s each on 16 vCPUs (AMD EPYC, Intel Xeon).", "rev-vdW-DF2 single point on a slab in VASP, with Bader's charges by critic2, 8 runs (54 atoms): 496 to 1,500 s each on 16 vCPUs (AMD EPYC, Intel Xeon).", "RPBE, BEEF-vdW and r²SCAN+rVV10 single points on a slab in VASP, 5 runs (54 atoms): 2,182 to 5,652 s each on 16 vCPUs (AMD EPYC, Intel Xeon).", "rev-vdW-DF2 test for spin in VASP, 5 runs (54 atoms): 953 to 1,408 s each on 16 vCPUs (AMD EPYC, Intel Xeon).", "rev-vdW-DF2 relaxation of a molecule, and its single points in four functionals, in VASP, 2 runs (2 to 4 atoms): 132 to 462 s each on 16 vCPUs (AMD EPYC)."]}